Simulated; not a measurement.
{"material": "Sb on BAs(001)", "family": "semiconductors under one contact", "design": {"semiconductor": "BAs", "face": "(001)", "contact": "Sb"}, "name": "Sb on BAs(001)", "semiconductor": "BAs", "semiconductor_face": "(001)", "contact": "Sb", "contact_structure": "arsenic type", "contact_space_group": "R-3m", "spin": "none, so any magnetic order is left out", "terminating_element": null, "segregated_element": null, "method": "Periodic cells of alternating semiconductor and contact, each with two interfaces and its own orientation of the contact, which takes the strain. The learned potential PET-MAD chose each cell's endings and arrangement. Our DFT code then relaxed all but the semiconductor's middle in r²SCAN (PAW, 480 eV). A barrier joins r²SCAN's Fermi level to the bulk's HSE06 band edges through the electrostatic potential in that middle, with spin–orbit coupling in the valence edge. It and the interface energy are means of the cell's two interfaces. The interface energy is against the bulk semiconductor and the strained contact, whose strain energy is the learned potential's, at the chemical potentials given, which are in the middle of any range that is left free, and against the pure element for any added atoms. That with no reservoir has each cell at the potentials that favour it least, of those that the two crystals allow. A relaxation has settled once its forces are under 0.12 eV/Å and the next step promises under 0.03 eV, or once they are under 0.35 eV/Å and two steps have gained under 0.03 eV.", "check_against_measurements": {"summary": "The calculated electron barriers were compared with 84 published values, for cleanly laid metals and a few silicides on 16 semiconductors, and their difference between two semiconductors under one contact was 0.42 eV off (root mean square), or 0.38 eV without two partly finished cases. Diamond, SiC, GaN and ZnO were then set aside, as their barriers had been 0.6 to 1.2 eV off in separate checks of changing the contact, and on the other eleven it was 0.30 eV off, against 0.58 eV for predicting none, with barriers that were 0.16 eV too low on average, and nearly 0.4 eV on ZnS, ZnTe and CdTe. The difference between two contacts on one III–V crystal was worse than predicting none, and so was that between two nitrides or other such compounds on Si or Ge. On Ge, counting a later comparison, six of the seven contacts that were calculated under 0.35 eV measure 0.49 to 0.60. The ordered alloys, InAs, GaSb, AlSb, AlP, BP, BAs, BeTe, CdSe, the polar faces of CdS, compound contacts on any of these but Si and Ge, hole barriers, interface energies and the effect of changing the face are unchecked.", "properties": {"electron barrier": {"bar": "missed, with an error in a change of 0.42 eV, against a bar of 0.40 and 1.50 for predicting no change, once two partly finished cases are counted", "least_change_taken_as_resolved": "0.45 eV"}}, "failed": {"a barrier's change between two contacts on one III–V crystal": "an error in a change of 0.22 eV, against a bar of 0.40 and 0.17 for predicting no change", "a barrier's change between two nitrides or other such compounds on Si or Ge": "an error in a change of 0.36 eV, against a bar of 0.40 and 0.26 for predicting no change"}}, "notes": ["with one cell, the barrier is that of the arrangement found, and another search could give a different one", "arsenic's chemical potential is against its layers as r²SCAN relaxed them, which lie much further apart than in grey arsenic", "every interface is clean and at 0 K; the search lets the outer 3 to 4 Å of each crystal mix, which for a reactive metal can take up most or all of the contact, as that may be only 11 Å thick", "the search is short and can miss the lowest arrangement, and the barriers have no image lowering or band bending", "the k-mesh is shifted to leave out the zone's centre, so states at a band's very edge aren't sampled; a negative barrier means that the Fermi level lies in the band, and its size is rough", "VASP supplied the band edges' small steps from the k-mesh to the true extrema, and the spin–orbit shift"], "caution": "Some of these results are doubtful; see the notes after them.", "electron_barrier_eV": 1.63, "hole_barrier_eV": 0.13, "hse06_band_gap_eV": 1.76, "interface_energy_J_per_m2": 0.77, "interface_energy_with_no_reservoir_J_per_m2": 0.87, "values_are": "means over the cells", "cells_without_a_result": 0, "barrier_standard_error_eV": 0.3, "barrier_standard_error_is": "from the difference between a cell's two interfaces", "chemical_potentials_against_the_elements_eV": {"B": -0.1, "As": -0.1, "Sb": 0.0}, "cells": [{"contact_face": "(11-23)", "contact_strains_percent": [4.6, -1.4], "area_angstrom2": 68.7, "formula": "As62B54Sb28", "electron_barrier_eV": 1.63, "hole_barrier_eV": 0.13, "interface_energy_J_per_m2": 0.77, "rough_electron_barriers_at_the_semiconductors_upper_and_lower_faces_from_the_field_in_its_middle_eV": [1.33, 1.92], "k_mesh": [4, 4, 1], "largest_force_eV_per_angstrom": 0.044, "relaxation_settled": true, "thickest_mixed_layer_angstrom": 0.0, "contact_atoms": 28, "contact_atoms_over_3.6_angstrom_from_the_semiconductors": 20, "structure_from_the_learned_potential": {"lattice_angstrom": [[3.384, 6.769, 0.0], [-6.769, 6.769, 0.0], [-1.56, -1.149, 38.154]], "species": ["Sb", "Sb", "Sb", "Sb", "Sb", "Sb", "Sb", "Sb", "As", "As", "As", "As", "As", "As", "B", "B", "B", "B", "B", "B", "As", "As", "As", "As", "As", "As", "B", "B", "B", "B", "B", "B", "As", "As", "As", "As", "As", "As", "B", "B", "B", "B", "B", "B", "As", "As", "As", "As", "As", "As", "B", "B", "B", "B", "B", "B", "As", "As", "As", "As", "As", "As", "B", "B", "B", "B", "B", "B", "As", "As", "As", "As", "As", "As", "B", "B", "B", "B", "B", "B", "As", "As", "As", "As", "As", "As", "B", "B", "B", "B", "B", "B", "As", "As", "As", "As", "As", "As", "B", "B", "B", "B", "B", "B", "As", "As", "As", "As", "As", "As", "B", "B", "B", "B", "B", "B", "As", "As", "As", "As", "As", "As", "As", "As", "Sb", "Sb", "Sb", "Sb", "Sb", "Sb", "Sb", "Sb", "Sb", "Sb", "Sb", "Sb", "Sb", "Sb", "Sb", "Sb", "Sb", "Sb", "Sb", "Sb"], "cartesian_positions_angstrom": [[-4.869, 7.109, -13.853], [-1.484, 3.725, -13.853], [-2.132, 7.102, -12.83], [1.253, 3.717, -12.83], [-2.232, 9.885, -12.012], [1.152, 6.5, -12.012], [-6.411, 6.528, -10.73], [-3.027, 3.143, -10.729], [-3.384, 8.801, -9.068], [0.0, 5.416, -9.069], [-3.396, 5.276, -9.071], [-0.013, 1.89, -9.07], [-3.406, 11.431, -8.829], [-0.022, 8.046, -8.829], [-1.71, 5.126, -7.833], [-5.094, 8.51, -7.833], [1.732, 8.403, -7.784], [-1.651, 11.786, -7.785], [1.637, 5.091, -7.758], [-1.747, 8.475, -7.758], [-1.684, 3.398, -6.64], [-5.069, 6.782, -6.641], [1.64, 3.387, -6.569], [-1.745, 6.771, -6.568], [-1.648, 10.144, -6.55], [1.738, 6.76, -6.551], [-6.739, 6.77, -5.379], [-0.028, 3.385, -5.38], [-0.003, 6.773, -5.396], [-3.355, 3.385, -5.38], [-3.414, 6.769, -5.381], [-3.388, 10.156, -5.395], [0.001, 1.695, -4.187], [-0.008, 5.081, -4.191], [0.009, 8.462, -4.19], [-3.384, 5.079, -4.187], [-3.392, 8.464, -4.19], [-3.376, 11.846, -4.19], [-5.077, 5.077, -2.992], [-5.077, 8.461, -2.992], [1.692, 5.077, -2.992], [-1.692, 1.692, -2.992], [-1.692, 5.077, -2.992], [-1.692, 8.461, -2.992], [-5.077, 6.769, -1.795], [-5.077, 10.154, -1.795], [1.692, 6.769, -1.795], [-1.692, 3.384, -1.795], [-1.692, 6.769, -1.795], [-1.692, 10.154, -1.795], [-3.384, 3.384, -0.598], [-3.384, 6.769, -0.598], [-3.384, 10.154, -0.598], [-6.769, 6.769, -0.598], [0.0, 3.384, -0.598], [0.0, 6.769, -0.598], [-3.384, 5.077, 0.598], [-3.384, 8.461, 0.598], [-3.384, 11.846, 0.598], [0.0, 1.692, 0.598], [0.0, 5.077, 0.598], [0.0, 8.461, 0.598], [-1.692, 1.692, 1.795], [-1.692, 5.077, 1.795], [-1.692, 8.461, 1.795], [-5.077, 5.077, 1.795], [-5.077, 8.461, 1.795], [1.692, 5.077, 1.795], [-1.692, 3.384, 2.992], [-1.692, 6.769, 2.992], [-1.692, 10.154, 2.992], [-5.077, 6.769, 2.992], [-5.077, 10.154, 2.992], [1.692, 6.769, 2.992], [-6.77, 6.768, 4.187], [0.0, 3.382, 4.187], [-0.001, 6.768, 4.188], [-3.386, 3.384, 4.187], [-3.384, 6.766, 4.187], [-3.386, 10.152, 4.188], [-0.0, 1.691, 5.384], [0.002, 5.075, 5.383], [-0.003, 8.462, 5.383], [-3.384, 5.076, 5.385], [-3.382, 8.459, 5.383], [-3.388, 11.845, 5.383], [-1.69, 5.072, 6.578], [-5.081, 5.076, 6.576], [-1.696, 1.691, 6.576], [-5.075, 8.456, 6.576], [-1.693, 8.46, 6.584], [1.691, 5.075, 6.584], [-1.691, 6.76, 7.774], [1.689, 6.776, 7.777], [-5.076, 10.144, 7.773], [-1.695, 10.16, 7.777], [-1.693, 3.38, 7.775], [-5.077, 6.764, 7.775], [-3.383, 6.749, 8.967], [0.002, 3.364, 8.967], [-3.389, 3.396, 8.97], [-0.004, 0.011, 8.97], [-3.387, 10.156, 8.978], [-0.003, 6.77, 8.978], [-3.372, 8.439, 10.15], [0.011, 5.053, 10.151], [-3.403, 11.866, 10.167], [-0.02, 8.482, 10.166], [-3.382, 5.073, 10.19], [0.003, 1.688, 10.19], [-1.659, 5.082, 11.362], [-5.043, 8.466, 11.361], [-1.727, 11.85, 11.361], [1.657, 8.467, 11.36], [-1.71, 8.463, 11.403], [1.675, 5.079, 11.403], [-1.52, 3.384, 12.532], [-4.905, 6.768, 12.532], [-1.408, 6.742, 12.591], [-4.792, 10.126, 12.59], [-1.997, 10.181, 12.558], [1.388, 6.798, 12.557], [-3.356, 3.415, 14.113], [0.029, 0.029, 14.112], [0.444, 2.6, 14.858], [-2.94, 5.986, 14.859], [-3.636, 9.057, 16.124], [-0.251, 5.672, 16.124], [-0.346, 8.418, 17.094], [3.038, 5.033, 17.094], [-0.904, 1.69, 17.865], [-4.289, 5.075, 17.865], [-0.902, 4.481, 18.673], [-4.287, 7.866, 18.672], [-1.538, 7.854, 19.686], [1.847, 4.469, 19.686], [-1.576, 10.641, 20.525], [1.808, 7.256, 20.525], [-5.714, 7.127, 21.73], [-2.33, 3.742, 21.73], [0.961, 3.097, 22.736], [-2.424, 6.482, 22.736], [0.374, 6.529, 23.57], [-3.011, 9.914, 23.57]]}, "structure_relaxed_in_r2scan": {"lattice_angstrom": [[3.384, 6.769, 0.0], [-6.769, 6.769, 0.0], [-1.517, -1.158, 38.129]], "species": ["Sb", "Sb", "Sb", "Sb", "Sb", "Sb", "Sb", "Sb", "As", "As", "As", "As", "As", "As", "B", "B", "B", "B", "B", "B", "As", "As", "As", "As", "As", "As", "B", "B", "B", "B", "B", "B", "As", "As", "As", "As", "As", "As", "B", "B", "B", "B", "B", "B", "As", "As", "As", "As", "As", "As", "B", "B", "B", "B", "B", "B", "As", "As", "As", "As", "As", "As", "B", "B", "B", "B", "B", "B", "As", "As", "As", "As", "As", "As", "B", "B", "B", "B", "B", "B", "As", "As", "As", "As", "As", "As", "B", "B", "B", "B", "B", "B", "As", "As", "As", "As", "As", "As", "B", "B", "B", "B", "B", "B", "As", "As", "As", "As", "As", "As", "B", "B", "B", "B", "B", "B", "As", "As", "As", "As", "As", "As", "As", "As", "Sb", "Sb", "Sb", "Sb", "Sb", "Sb", "Sb", "Sb", "Sb", "Sb", "Sb", "Sb", "Sb", "Sb", "Sb", "Sb", "Sb", "Sb", "Sb", "Sb"], "cartesian_positions_angstrom": [[-4.844, 7.089, -13.856], [-1.46, 3.705, -13.856], [-2.164, 7.072, -12.737], [1.221, 3.687, -12.736], [-2.229, 9.86, -11.968], [1.155, 6.475, -11.968], [-6.407, 6.55, -10.71], [-3.022, 3.166, -10.711], [-3.378, 8.775, -9.043], [0.005, 5.391, -9.043], [-3.398, 5.275, -9.054], [-0.013, 1.89, -9.053], [-3.4, 11.46, -8.84], [-0.016, 8.075, -8.84], [-1.706, 5.125, -7.833], [-5.089, 8.51, -7.833], [1.73, 8.407, -7.778], [-1.654, 11.791, -7.778], [1.642, 5.095, -7.764], [-1.742, 8.479, -7.763], [-1.685, 3.398, -6.63], [-5.07, 6.782, -6.631], [1.644, 3.392, -6.568], [-1.74, 6.776, -6.568], [-1.649, 10.146, -6.547], [1.736, 6.761, -6.548], [-6.741, 6.768, -5.378], [-0.026, 3.384, -5.379], [-0.002, 6.772, -5.394], [-3.356, 3.384, -5.379], [-3.411, 6.768, -5.38], [-3.387, 10.155, -5.394], [0.0, 1.693, -4.186], [-0.009, 5.08, -4.192], [0.009, 8.459, -4.189], [-3.384, 5.077, -4.186], [-3.393, 8.463, -4.192], [-3.375, 11.843, -4.189], [-5.077, 5.077, -2.992], [-5.077, 8.461, -2.992], [1.692, 5.077, -2.992], [-1.692, 1.692, -2.992], [-1.692, 5.077, -2.992], [-1.692, 8.461, -2.992], [-5.077, 6.769, -1.795], [-5.077, 10.154, -1.795], [1.692, 6.769, -1.795], [-1.692, 3.384, -1.795], [-1.692, 6.769, -1.795], [-1.692, 10.154, -1.795], [-3.384, 3.384, -0.598], [-3.384, 6.769, -0.598], [-3.384, 10.154, -0.598], [-6.769, 6.769, -0.598], [0.0, 3.384, -0.598], [0.0, 6.769, -0.598], [-3.384, 5.077, 0.598], [-3.384, 8.461, 0.598], [-3.384, 11.846, 0.598], [0.0, 1.692, 0.598], [0.0, 5.077, 0.598], [0.0, 8.461, 0.598], [-1.692, 1.692, 1.795], [-1.692, 5.077, 1.795], [-1.692, 8.461, 1.795], [-5.077, 5.077, 1.795], [-5.077, 8.461, 1.795], [1.692, 5.077, 1.795], [-1.692, 3.384, 2.992], [-1.692, 6.769, 2.992], [-1.692, 10.154, 2.992], [-5.077, 6.769, 2.992], [-5.077, 10.154, 2.992], [1.692, 6.769, 2.992], [-6.77, 6.769, 4.188], [0.001, 3.384, 4.187], [-0.0, 6.769, 4.188], [-3.386, 3.385, 4.188], [-3.384, 6.768, 4.187], [-3.385, 10.154, 4.188], [0.0, 1.692, 5.382], [0.001, 5.075, 5.383], [-0.003, 8.462, 5.383], [-3.384, 5.077, 5.383], [-3.384, 8.46, 5.383], [-3.387, 11.847, 5.383], [-1.69, 5.075, 6.578], [-5.079, 5.079, 6.576], [-1.694, 1.694, 6.576], [-5.075, 8.459, 6.578], [-1.694, 8.462, 6.583], [1.69, 5.078, 6.584], [-1.692, 6.763, 7.775], [1.687, 6.778, 7.775], [-5.076, 10.148, 7.775], [-1.697, 10.162, 7.774], [-1.693, 3.382, 7.774], [-5.077, 6.767, 7.774], [-3.383, 6.753, 8.97], [0.001, 3.369, 8.97], [-3.389, 3.394, 8.969], [-0.005, 0.01, 8.969], [-3.387, 10.16, 8.976], [-0.003, 6.775, 8.976], [-3.371, 8.448, 10.151], [0.014, 5.063, 10.151], [-3.398, 11.866, 10.168], [-0.013, 8.482, 10.168], [-3.382, 5.068, 10.182], [0.003, 1.684, 10.182], [-1.662, 5.086, 11.362], [-5.047, 8.47, 11.362], [-1.715, 11.843, 11.367], [1.67, 8.459, 11.367], [-1.708, 8.474, 11.4], [1.677, 5.09, 11.4], [-1.523, 3.383, 12.534], [-4.908, 6.767, 12.535], [-1.442, 6.751, 12.565], [-4.827, 10.136, 12.565], [-1.964, 10.178, 12.578], [1.421, 6.795, 12.578], [-3.353, 3.4, 14.124], [0.032, 0.014, 14.125], [0.445, 2.61, 14.812], [-2.939, 5.995, 14.813], [-3.653, 9.056, 16.069], [-0.268, 5.672, 16.069], [-0.333, 8.394, 17.096], [3.052, 5.009, 17.096], [-0.921, 1.69, 17.87], [-4.305, 5.074, 17.87], [-0.898, 4.486, 18.635], [-4.282, 7.871, 18.635], [-1.569, 7.864, 19.707], [1.815, 4.479, 19.708], [-1.579, 10.648, 20.523], [1.806, 7.263, 20.523], [-5.698, 7.138, 21.699], [-2.314, 3.753, 21.699], [0.981, 3.068, 22.782], [-2.403, 6.453, 22.782], [0.384, 6.507, 23.547], [-3.0, 9.891, 23.547]]}}], "notes_on_the_results": {"notes": ["in cell 1 the two interfaces together are rich in the semiconductor's anions, as the search could choose among a face's endings and add atoms; a real contact with fewer to draw on could have another barrier", "at hole barriers under 0.23 eV the Fermi level is inside r²SCAN's own valence band, whose holes may hold the barrier up", "the search could add or remove atoms at the chemical potentials given, as if from a reservoir, and the interface energy includes what that gained; had the two crystals been their only source, with pure elements left over, the same cells would give 0.87 J/m², or less if those elements reacted in turn"]}, "run_times": ["structure search with the learned potential PET-MAD (144 atoms): 444 s on 16 vCPUs (Intel Xeon).", "r²SCAN relaxation in our DFT code (144 atoms): 101 s on 16 vCPUs (AMD EPYC).", "r²SCAN single point in our DFT code (144 atoms): 523 s on 16 vCPUs (AMD EPYC)."]}